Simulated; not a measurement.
{"formula": "LaGaO3", "space_group": "P4/mbm", "property": "Bader charges", "method": {"name": "r²SCAN, with Bader's analysis of the density", "program": "our DFT code", "known_error": "In our tests on over 100 crystals, our DFT code's and VASP's mean charges of an element differed by 0.01 e in the median, and by about 0.3 e at most, in perchlorates, where our DFT code's match a calculation with all the electrons."}, "notes": ["A Bader charge is not an oxidation state: in a salt it's usually smaller, and in an alloy it also counts how the atoms share the space.", "Our own script averages the atoms' charges, and gives any maximum of the density on a bond between two like atoms of a non-metal or metalloid to those atoms.", "The remaining notes are on the crystal's structure and ground state.", "The gap in r²SCAN is typically 20 to 30% too narrow, by our tests."], "values": {"mean_charges_e": {"La": 2.17, "Ga": 2.01, "O": -1.39}, "mean_basin_volumes_Å3": {"La": 17.4, "Ga": 6.5, "O": 11.6}}, "structure": {"cell": {"a": 5.464, "c": 3.935}, "sites": [["La", "2c", 0, 0.5, 0.5], ["Ga", "2a", 0, 0, 0], ["O", "2b", 0, 0, 0.5], ["O", "4g", 0.2061, 0.7061, 0]], "relaxed_in": "r²SCAN", "starting_structure": "a calculated one from the Alexandria database"}, "ground_state": {"method": "r²SCAN", "program": "our DFT code", "energy_above_hull_meV_per_atom": 23, "magnetic_order": "none"}, "notes_on_the_results": {"notes": ["The remaining notes are on the crystal's structure and ground state.", "The crystal's relaxation began in space group Pmc2_1 with 10 atoms in the primitive cell, and ended within 0.03 Å of the higher symmetry of space group P4/mbm.", "The crystal lies 23 meV per atom above another structure of this formula, a measured one (COD 1526869) in space group Pnma."]}, "run_times": {"this_property": ["Our DFT code, r²SCAN single point with Bader charges (10 atoms, 300 k-points): 21 s on 4 vCPUs (AMD EPYC)."]}}